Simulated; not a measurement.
{"subject": "2H-MoTe₂ with N on 6.25% of the Te sites (1.6×10²¹ cm⁻³)", "series": ["Dopants on 6.25% of the Te sites of 2H-MoTe₂ (1.6×10²¹ cm⁻³)", "N on Te in 2H-MoTe₂"], "host": {"name": "2H-MoTe₂", "space_group": "P6_3/mmc", "conventional_vectors_ang": {"a": [3.542, 0.0, 0.0], "b": [-1.771, 3.068, 0.0], "c": [0.0, 0.0, 14.181]}, "about": "Its lattice was relaxed beforehand in our DFT code, with r²SCAN+rVV10. It's the bulk layered crystal, and not a monolayer. Where the cell has several layers, only one holds a dopant.", "conduction_edge_at": "0.58 of the way from Γ to K", "valence_edge_at": "Γ"}, "cell": {"about": "One neutral dopant in a periodic cell with the undoped lattice, so the dopants form an ordered array, all of them substitutional, with no pairs, clusters or compensating defects. It doesn't show whether so much can be dissolved, or how much of it would be active in a real sample. In particular, one neutral dopant can't form a negative DX centre by taking another's electron.", "formula": "Mo8Te15N", "nearest_dopants_apart_ang": 7.1, "vectors_ang": [[3.542, -6.135, 0.0], [-3.542, -6.135, 0.0], [0.0, 0.0, -14.181]]}, "structure": {"method": "r²SCAN+rVV10 in VASP 6.6.1 (our patched build), on a k-mesh of 4×4×4, shifted off Γ, with our own optimiser. PBEsol first relaxed 6 starts with no symmetry in a cell of 72 atoms: the dopant on its site, with its neighbours moved out or in, with a bond broken in either of two ways, and shaken. r²SCAN+rVV10 then relaxed the lowest few there, each with the symmetry that it nearly had, and the best once more with no symmetry and a bond stretched. The lowest, and up to three others that might be lower at this concentration, were then relaxed in this cell. A form with less symmetry is taken only if it's lower by about 0.03 eV. In r²SCAN+rVV10, a dopant whose valence differs from the replaced atom's began with a moment, and unless one is given lost it, or was lower without it. A hybrid's own relaxation, which wasn't run, might trap a carrier that this leaves free.", "site": "Te site, beside 3 Mo", "point_group": "3m", "keeps_the_site's_symmetry": true, "dopant's_move_ang": 0.89, "bonds_ang": ["Mo 1.988", "Mo 1.988", "Mo 1.988"], "the_replaced_atom's_bonds_ang": ["Mo 2.722", "Mo 2.722", "Mo 2.722"], "atoms_near_the_dopant_ang": ["N 0.000 0.000 0.000", "Mo 0.000 1.802 0.840", "Mo -1.561 -0.901 0.840", "Mo 1.561 -0.901 0.840", "Te 0.000 0.000 2.932"]}, "lattice_strain": {"method": "r²SCAN+rVV10 in VASP 6.6.1 (our patched build): the doped cell's stress, less the undoped cell's and corrected for the plane waves' cutoff and the forces left on its atoms, over the host's stiffness. This is the strain that would free the cell, to first order, averaged over the dopant's orientations. It includes the free carriers' own effect. The bands below are at the undoped lattice, and the gap's further change is the undoped host's under this strain, in r²SCAN+rVV10.", "known_error": "Against measured lattices, for 17 dopants in Si, Ge, diamond, GaAs, GaSb and two oxides, the median error in the strain over the dopants' density was 0.25 Å³, or 9%, with every sign right, which passed our check. In those oxides, Nb's in SrTiO₃ was 1% too large, and Sn's in In₂O₃ 37% too small. It has no layered host.", "mean_linear_strain_percent": -0.651, "by_axis_percent": {"across c": -1.09, "along c": 0.229}, "linear_strain_over_the_dopants'_density_ang3": -4.01, "gap's_further_change_eV": 0.04}, "bands": {"method": "Each method is a self-consistent run in VASP 6.6.1 (our patched build) on the structure above, with a Gaussian smearing of 0.08 eV and no spin–orbit coupling. Our own script unfolds its orbitals by projecting them on the host's Bloch states. A doped cell's band edge is where most of the weight of the host's edge state has gone, so the dopant's own states may lie in the gap beyond it. Where the dopant splits degenerate states, an edge or valley is the mean of those that fold onto one k-point of the cell. Changes are from the same cell with no dopant, and an edge's own shift is against the mean potential at the cores of the host's atoms beyond the dopant's neighbours. A share on an atom is that of the weight within all the atoms' spheres. Carriers count as free where over half of their orbital (or 35%, if that gives a whole number of them) lies on the host's few states nearest the edge, or nearly all on its nearest dozen, and the edge itself holds some. Two filled orbitals that share one such state evenly count as one. The plane waves reach 430 eV, with the PAW files Mo_sv, N_GW and Te_GW. Levels are from the doped cell's valence edge, and their ranges are over the k-points that were run. The dopant's own are the states with over a quarter of their weight on it, within the energies that were looked at.", "known_error": "Which of a dopant's carriers are bound, and its own levels, weren't checked against measurements, and one dopant in a cell can't be a mixture of charge states. Mo on 6.25% of In₂O₃'s In sites has no free electrons here in HSE06, though measured Mo-doped films have 2 to 5×10²⁰ cm⁻³. In our tests on F in ZnO and Al in Si, a cutoff of 620 eV with finer grids moved the meta-GGAs' change of gap, Fermi level and mass by at most 1%. For Al in 54 atoms of Si, a finer k-mesh moved HSE06's by 3%, 1% and under 1%. The array's shape matters. For 147 dopants in two shapes of cell, scaled to one concentration, r²SCAN's change of gap differed by a median of 0.012 eV (28% of it), and for one in ten by over 0.04 eV, or more than its own size.", "HSE06, a screened hybrid": {"k_mesh": "3×3×3, through Γ", "spin": "It was run without spin.", "outcome": "It gives no free carriers to the host's bands. The Fermi level lies in a partly filled band of the dopant's own making.", "undoped_gap_eV": 1.18, "gap_change_eV": 0.529, "conduction_edge": {"shift_eV": 0.195, "weight_kept_percent": 74, "on_the_dopant_percent": 0.4, "split_between": [{"shift_eV": 0.158, "weight_percent": 58}, {"shift_eV": 0.371, "weight_percent": 8}]}, "valence_edge": {"shift_eV": -0.334, "weight_kept_percent": 64, "on_the_dopant_percent": 1.7, "split_between": [{"shift_eV": -0.334, "weight_percent": 64}, {"shift_eV": 1.583, "weight_percent": 11}, {"shift_eV": 1.978, "weight_percent": 11}]}, "next_valleys": [{"band": "conduction", "at": "K", "from_the_edge_when_undoped_eV": 0.175, "change_eV": null}, {"band": "valence", "at": "K", "from_the_edge_when_undoped_eV": 0.054, "change_eV": null}], "valence_band_at_the_level_that_one_hole_for_each_dopant_would_reach": {"slope_over_the_undoped_band's": 0.91, "at_each_pair_of_k_points": [0.9, 0.91, 0.91], "with_only_the_seven_nearest_put_down_to_the_array": 0.9, "with_the_array's_own_slowing": 0.83, "weight_kept_percent": 58, "on_the_dopant_percent": 0.4, "on_the_replaced_atom_when_undoped_percent": 1.2}, "impurity_bands_in_the_gap": [{"range_at_its_few_k_points_eV": [0.49, 1.58], "on_the_dopant_percent": 3, "on_its_neighbours_percent": 65, "can_hold_electrons": 2}, {"range_at_its_few_k_points_eV": [1.1, 1.64], "on_the_dopant_percent": 0, "on_its_neighbours_percent": 79, "can_hold_electrons": 2}], "energies_looked_at_eV": [-0.9, 3.0], "notes": ["Its k-mesh is too coarse to give a wide band's mean level or filling, and may part one such band into several entries."]}, "r²SCAN, a meta-GGA": {"k_mesh": "6×6×6, shifted off Γ", "spin": "It was started with a moment, and lost it.", "outcome": "It gives no free carriers to the host's bands. The Fermi level lies in a partly filled band of the dopant's own making.", "undoped_gap_eV": 0.878, "gap_change_eV": 0.485, "conduction_edge": {"shift_eV": 0.178, "weight_kept_percent": 73, "on_the_dopant_percent": 0.4, "split_between": [{"shift_eV": 0.147, "weight_percent": 59}, {"shift_eV": 0.335, "weight_percent": 8}]}, "valence_edge": {"shift_eV": -0.307, "weight_kept_percent": 63, "on_the_dopant_percent": 2.1, "split_between": [{"shift_eV": -0.307, "weight_percent": 63}, {"shift_eV": 1.235, "weight_percent": 11}, {"shift_eV": 1.577, "weight_percent": 12}]}, "next_valleys": [{"band": "conduction", "at": "K", "from_the_edge_when_undoped_eV": 0.139, "change_eV": null}, {"band": "valence", "at": "K", "from_the_edge_when_undoped_eV": 0.071, "change_eV": null}], "valence_band_at_the_level_that_one_hole_for_each_dopant_would_reach": {"slope_over_the_undoped_band's": 0.89, "at_each_pair_of_k_points": [0.89, 0.9, 0.9], "with_only_the_seven_nearest_put_down_to_the_array": 0.89, "with_the_array's_own_slowing": 0.82, "weight_kept_percent": 59, "on_the_dopant_percent": 0.4, "on_the_replaced_atom_when_undoped_percent": 1.1}, "impurity_bands_in_the_gap": [{"mean_eV": 0.58, "range_eV": [0.26, 1.17], "filled_percent": 50, "on_the_dopant_percent": 3, "on_its_neighbours_percent": 64, "can_hold_electrons": 2}, {"mean_eV": 1.1, "range_eV": [0.79, 1.27], "filled_percent": 0, "on_the_dopant_percent": 0, "on_its_neighbours_percent": 77, "can_hold_electrons": 2}], "energies_looked_at_eV": [-0.8, 2.5]}, "TASK, a meta-GGA made for band gaps": {"k_mesh": "6×6×6, shifted off Γ", "spin": "It was started with a moment, and lost it.", "outcome": "It gives no free carriers to the host's bands. The Fermi level lies in a partly filled band of the dopant's own making.", "undoped_gap_eV": 1.085, "gap_change_eV": 0.465, "conduction_edge": {"shift_eV": 0.166, "weight_kept_percent": 74, "on_the_dopant_percent": 0.4, "split_between": [{"shift_eV": 0.137, "weight_percent": 59}, {"shift_eV": 0.308, "weight_percent": 7}]}, "valence_edge": {"shift_eV": -0.299, "weight_kept_percent": 64, "on_the_dopant_percent": 1.7, "split_between": [{"shift_eV": -0.3, "weight_percent": 64}, {"shift_eV": 1.325, "weight_percent": 10}, {"shift_eV": 1.75, "weight_percent": 11}]}, "next_valleys": [{"band": "conduction", "at": "K", "from_the_edge_when_undoped_eV": 0.027, "change_eV": null}, {"band": "valence", "at": "K", "from_the_edge_when_undoped_eV": 0.04, "change_eV": null}], "valence_band_at_the_level_that_one_hole_for_each_dopant_would_reach": {"slope_over_the_undoped_band's": 0.94, "at_each_pair_of_k_points": [0.94, 0.94, 0.94], "with_only_the_seven_nearest_put_down_to_the_array": 0.93, "with_the_array's_own_slowing": 0.87, "weight_kept_percent": 58, "on_the_dopant_percent": 0.3, "on_the_replaced_atom_when_undoped_percent": 1.1}, "impurity_bands_in_the_gap": [{"mean_eV": 0.64, "range_eV": [0.31, 1.26], "filled_percent": 50, "on_the_dopant_percent": 3, "on_its_neighbours_percent": 67, "can_hold_electrons": 2}, {"mean_eV": 1.19, "range_eV": [0.87, 1.36], "filled_percent": 0, "on_the_dopant_percent": 0, "on_its_neighbours_percent": 77, "can_hold_electrons": 2}], "energies_looked_at_eV": [-0.9, 2.7]}, "LAK, a meta-GGA made for gaps and bonding": {"k_mesh": "6×6×6, shifted off Γ", "spin": "It was started with a moment, and lost it.", "outcome": "It gives no free carriers to the host's bands. The Fermi level lies in a partly filled band of the dopant's own making.", "undoped_gap_eV": 0.941, "gap_change_eV": 0.486, "conduction_edge": {"shift_eV": 0.175, "weight_kept_percent": 74, "on_the_dopant_percent": 0.4, "split_between": [{"shift_eV": 0.145, "weight_percent": 59}, {"shift_eV": 0.332, "weight_percent": 8}]}, "valence_edge": {"shift_eV": -0.31, "weight_kept_percent": 63, "on_the_dopant_percent": 2.0, "split_between": [{"shift_eV": -0.311, "weight_percent": 63}, {"shift_eV": 1.283, "weight_percent": 14}, {"shift_eV": 1.64, "weight_percent": 10}]}, "next_valleys": [{"band": "conduction", "at": "K", "from_the_edge_when_undoped_eV": 0.172, "change_eV": null}, {"band": "valence", "at": "K", "from_the_edge_when_undoped_eV": 0.025, "change_eV": null}], "valence_band_at_the_level_that_one_hole_for_each_dopant_would_reach": {"slope_over_the_undoped_band's": 0.9, "at_each_pair_of_k_points": [0.89, 0.9, 0.9], "with_only_the_seven_nearest_put_down_to_the_array": 0.89, "with_the_array's_own_slowing": 0.82, "weight_kept_percent": 59, "on_the_dopant_percent": 0.4, "on_the_replaced_atom_when_undoped_percent": 1.1}, "impurity_bands_in_the_gap": [{"mean_eV": 0.63, "range_eV": [0.31, 1.25], "filled_percent": 50, "on_the_dopant_percent": 3, "on_its_neighbours_percent": 66, "can_hold_electrons": 2}, {"mean_eV": 1.18, "range_eV": [0.87, 1.34], "filled_percent": 0, "on_the_dopant_percent": 0, "on_its_neighbours_percent": 78, "can_hold_electrons": 2}], "energies_looked_at_eV": [-1.0, 2.6]}, "agreement": "The methods agree on the number of free carriers. At the undoped lattice the gap widens in HSE06, r²SCAN, TASK and LAK."}, "run_times": ["PBEsol relaxation of a doped cell in VASP, 9 runs (72 atoms): 723 to 2,519 s each on 16 vCPUs (AMD EPYC, Intel Xeon).", "r²SCAN+rVV10 relaxation of a doped cell in VASP, 4 runs (72 atoms): 3,544 to 9,817 s each on 32 vCPUs (AMD EPYC, Intel Xeon).", "r²SCAN+rVV10 relaxation of a doped cell in VASP, 2 runs (24 atoms): 372 to 949 s each on 16 vCPUs (AMD EPYC, Intel Xeon).", "r²SCAN bands of the doped cell in VASP (24 atoms): 793 s on 16 vCPUs (AMD EPYC).", "r²SCAN+rVV10 stress of the doped cell in VASP (24 atoms): 2,981 s on 32 vCPUs (Intel Xeon).", "r²SCAN+rVV10 stress of the undoped cell in VASP (24 atoms): 781 s on 16 vCPUs (Intel Xeon).", "r²SCAN bands of the doped cell in VASP (24 atoms): 769 s on 32 vCPUs (AMD EPYC).", "r²SCAN bands of the undoped cell in VASP (24 atoms): 268 s on 32 vCPUs (Intel Xeon).", "TASK bands of the doped cell in VASP (24 atoms): 1,148 s on 32 vCPUs (AMD EPYC).", "TASK bands of the undoped cell in VASP (24 atoms): 466 s on 32 vCPUs (AMD EPYC).", "LAK bands of the doped cell in VASP (24 atoms): 996 s on 32 vCPUs (AMD EPYC).", "LAK bands of the undoped cell in VASP (24 atoms): 278 s on 32 vCPUs (AMD EPYC).", "HSE06 bands of the doped cell in VASP (24 atoms): 2,774 s on 32 vCPUs (Intel Xeon).", "HSE06 bands of the undoped cell in VASP (24 atoms): 2,128 s on 32 vCPUs (AMD EPYC)."]}